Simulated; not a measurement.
{"material": "amorphous Si₂₄S₇₆", "nominal_atomic_percent": {"S": 76.0, "Si": 24.0}, "how_its_cells_were_made": "A learned potential (a NEP) cooled 6 melts of about 100 atoms (starting temperature 1200 K) at 0.7 K/ps, under 0.3 GPa, and another, PET-MAD, annealed them. VASP, in r²SCAN+rVV10 without spin, then relaxed each glass's atoms and volume at 0 K. The melts were cooled under a load, which was chosen to bring six trial glasses near their measured densities. So fast a quench leaves more disorder than a real glass has, and the composition may really crystallise or unmix.", "cell": "Number 1 of 6. One cell's values scatter about the glass's.", "atoms_in_the_cell": {"S": 76, "Si": 24}, "structure": {"method": "A learned potential's quench, last relaxed in r²SCAN+rVV10 by our DFT code.", "cubic_cell_side_angstrom": 14.185, "positions_angstrom": {"S": [[12.17, 2.16, 13.1], [13.65, 9.29, 7.54], [6.51, 1.79, 0.37], [9.19, 10.48, 13.32], [13.48, 6.7, 4.99], [2.69, 12.84, 13.22], [5.63, 4.9, 4.57], [7.8, 9.95, 5.73], [0.48, 6.09, 0.15], [2.79, 8.58, 6.37], [4.15, 5.0, 5.98], [6.28, 3.29, 13.04], [5.52, 13.02, 5.71], [8.34, 8.75, 2.09], [2.68, 6.12, 2.98], [12.07, 0.72, 5.07], [2.43, 9.22, 9.53], [4.19, 12.26, 2.56], [6.02, 9.07, 8.51], [6.12, 1.85, 7.4], [10.41, 7.25, 4.13], [11.2, 6.17, 9.53], [6.05, 12.46, 12.63], [1.9, 5.96, 8.2], [1.52, 2.0, 12.77], [5.11, 8.4, 3.57], [2.55, 3.79, 5.22], [8.37, 6.75, 7.39], [9.62, 9.37, 8.8], [2.72, 4.05, 3.22], [11.33, 12.3, 1.21], [13.02, 11.54, 4.81], [9.73, 12.41, 4.87], [2.69, 6.5, 11.66], [5.4, 12.43, 9.38], [8.39, 6.87, 11.0], [12.13, 12.55, 7.76], [1.72, 10.1, 3.72], [13.78, 8.29, 12.14], [7.8, 12.27, 1.49], [12.27, 1.9, 6.79], [9.33, 3.44, 7.75], [13.35, 4.83, 4.11], [0.12, 12.06, 10.33], [9.21, 0.29, 8.43], [10.25, 5.37, 3.28], [8.32, 12.7, 7.7], [8.3, 1.21, 5.09], [11.0, 3.45, 6.46], [11.09, 5.68, 13.1], [4.37, 3.92, 13.21], [9.52, 3.5, 11.26], [9.74, 10.33, 5.07], [11.59, 6.94, 5.8], [5.04, 1.44, 3.86], [4.57, 0.93, 11.18], [13.16, 9.11, 1.5], [0.63, 12.35, 1.71], [1.47, 11.81, 7.19], [13.63, 13.32, 13.09], [12.13, 5.12, 2.46], [5.81, 9.53, 0.24], [11.17, 0.09, 1.86], [12.69, 12.79, 11.31], [9.53, 2.86, 0.62], [4.69, 0.89, 0.51], [7.42, 11.77, 9.22], [2.12, 13.76, 4.55], [9.59, 13.96, 12.98], [5.21, 7.12, 8.58], [2.0, 9.32, 0.32], [5.05, 11.43, 11.09], [14.16, 4.87, 10.93], [1.21, 13.83, 10.12], [3.09, 3.4, 9.88], [6.0, 6.11, 1.42]], "Si": [[10.04, 5.56, 11.23], [9.43, 7.28, 9.17], [2.14, 12.14, 3.19], [6.31, 8.17, 1.82], [11.63, 12.89, 5.71], [1.29, 14.12, 12.25], [10.68, 1.13, 0.05], [0.78, 10.22, 1.81], [4.51, 13.89, 12.93], [6.23, 0.84, 5.51], [13.6, 11.29, 6.84], [4.23, 13.68, 4.15], [7.96, 8.84, 7.55], [3.37, 2.55, 11.83], [7.76, 10.26, 0.72], [9.48, 12.32, 0.16], [0.61, 6.41, 12.24], [3.18, 7.68, 8.25], [1.97, 5.17, 10.18], [10.6, 3.6, 13.1], [8.24, 1.71, 7.16], [0.21, 8.21, 0.01], [4.8, 6.33, 3.19], [1.55, 9.75, 7.67]]}}, "density": {"method": "The volume that VASP's r²SCAN+rVV10 gave after the learned potential's quench.", "known_error": "It was about 4% under the measured density in 32 chalcogenide glasses and films.", "g_per_cm3": 1.81}, "thermal_conductivity": {"method": "Calculated by the harmonic theory of Allen and Feldman, in r²SCAN+rVV10 without spin, by our plane-wave PAW DFT code. That relaxed the cell's atoms again at its volume, to 0.003 eV/Å, and found its force constants by perturbation theory, at 300 eV and Γ. They were interpolated to 4×4×4 wavevectors, with the long-ranged forces of the Born charges. A mode's diffusivity sums its couplings to the others by the heat flux, and we gave that sum's delta function a Gaussian's standard deviation of 0.75 meV, which is four spacings of the lower half of the modes. The modes have Bose–Einstein statistics, and the structure is frozen at every temperature. Anharmonicity, the long free paths of sound waves, any electrons' heat and a film's interfaces are left out.", "known_error": "It usually reads low, and it failed its check on changes. For about 35 chalcogenide glasses and films at room temperature, it gave a median of about 0.75 of the measured value, and 0.6 to 1.15 for eight in ten. Most bulk selenides read about 0.7, as did Ge₂Sb₂Te₅, the best-measured film, while one laboratory's films and two Te-rich glasses mostly read high. It followed the changes among bulk Ge–Ga–Se glasses, but among like tellurides it did worse than assuming none. Other temperatures are unchecked, and many such glasses soften or crystallise below 600 K.", "cautions": ["Some of these results are doubtful; see the notes after them."], "at_300_k_w_per_m_k": 0.175, "along_x_y_and_z_at_300_k_w_per_m_k": [0.16, 0.206, 0.16], "by_temperature_w_per_m_k": {"100 K": 0.129, "150 K": 0.148, "200 K": 0.16, "250 K": 0.169, "300 K": 0.175, "400 K": 0.183, "500 K": 0.187, "600 K": 0.189}, "notes_on_the_results": {"cautions": ["In this cell, halving or doubling the Gaussian changes the value at 300 K by 19%.", "In this cell, halving or doubling the Gaussian changes the value at 100 K by 14%."]}}, "dielectric_response": {"method": "Perturbation theory in r²SCAN+rVV10 by our DFT code, on one shifted k-point, with the ions' part from the harmonic modes at Γ. One soft mode can dominate that part in a cell.", "known_error": "These weren't checked against measurements, and defect levels in a quenched cell's gap can inflate them. In 99 chalcogenide cells the electronic constant was a median 6% above that of a method in VASP, and the static one 9%.", "electronic_dielectric_constant": 3.58, "static_dielectric_constant": 4.33, "mean_born_charges_e": {"S": -0.71, "Si": 2.26}}, "run_times": ["r²SCAN+rVV10 relaxation, perturbation theory with a field and Allen–Feldman sums in our DFT code (100 atoms): 391 s on 16 vCPUs (AMD EPYC)."]}